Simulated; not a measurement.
{"formula": "KSi2P3", "space_group": "C2/c", "property": "surface energy and band edges", "of": {"face": "(1 1 -1)", "termination": "2 P, with Si at 0.12 Å and 2 P at 0.77 Å beneath it as cut"}, "method": {"name": "r²SCAN on a slab, with HSE06 for the band edges that are marked so", "program": "dft", "known_error": "In our tests on ten faces, ionisation energies were on average 0.4 eV off in HSE06 and 0.8 in r²SCAN, and up to 1.1 and 1.7 too low (MgO), and seven faces' affinities 0.3 and 0.4 eV off on average, and up to 0.9 and 1.2; the surface energy is untested."}, "notes": ["The band edges given are the crystal's own.", "Broken Si–P bonds may be left dangling, and a face that rebonds can have a far lower energy and other band edges.", "The surface stress is rough: in our test on one face of a metal, it went from 0.8 to 1.9 N/m with the mesh and the thickness.", "The cut parts a slightly buckled plane of atoms, and a face that ends in the whole plane can have very different values.", "The cut breaks 11.5 K–P (3.29 to 3.60 Å) and 6.4 Si–P (2.23 to 2.27 Å) bonds per nm², for the two new faces together.", "The slab is bare and stoichiometric. A learned potential (PET-OMat) chose its cut and starting positions, from which r²SCAN relaxed it, with its middle held. A reconstruction may have been missed.", "The remaining notes are on the crystal's structure and ground state.", "The gap in r²SCAN is typically 20 to 30% too narrow, by our tests."], "caution": "Some of these results are doubtful; see the notes after them.", "values": {"surface_energy_J_per_m2": 0.71, "ionisation_energy_eV": 4.68, "electron_affinity_eV": 3.46, "ionisation_energy_hse06_eV": 4.95, "electron_affinity_hse06_eV": 3.27, "work_function_eV": 4.37, "gap_at_face_eV": 0.0, "tensile_surface_stress_averaged_over_directions_N_per_m": 1.0, "outer_atoms_move_out_from_slab_middle_A": {"P": {"least": -0.39, "greatest": -0.11}}}, "structure": {"cell": {"a": 10.17, "b": 10.169, "c": 21.15, "beta": 96.91}, "sites": [["K", "8f", 0.0791, 0.1877, 0.0678], ["K", "8f", 0.1703, 0.4371, 0.432], ["Si", "4e", 0, 0.0605, 0.25], ["Si", "4e", 0, 0.5643, 0.25], ["Si", "8f", 0.0311, 0.1876, 0.874], ["Si", "8f", 0.2191, 0.4376, 0.6265], ["Si", "8f", 0.2481, 0.1876, 0.75], ["P", "8f", 0.0786, 0.3129, 0.5637], ["P", "8f", 0.1019, 0.4306, 0.185], ["P", "8f", 0.1155, 0.0554, 0.6838], ["P", "8f", 0.1345, 0.1942, 0.3151], ["P", "8f", 0.1487, 0.3197, 0.8162], ["P", "8f", 0.1719, 0.0624, 0.9364]], "relaxed_in": "r²SCAN", "starting_structure": "a measured one from the Crystallography Open Database", "slab": {"atoms": 144, "thickness_A": 20.9, "surface_cell": {"a": 7.19, "b": 21.75, "gamma": 94.7}}}, "ground_state": {"method": "r²SCAN", "program": "dft", "energy_above_hull_meV_per_atom": 0, "magnetic_order": "none"}, "notes_on_the_results": {"notes": ["Relaxing forms new P–P bonds of 2.26 Å.", "It moves Si atoms by up to 1.3 Å, so the values are of a face that has rearranged, and may no longer end as it was cut.", "The face has states of its own at the Fermi level. Moments or a larger reconstruction could open a gap and lower the energy.", "HSE06 was run on a mesh that is coarse for a slab with no gap, so its band edges are less sure.", "Another cut of this face gives 0.63 J/m²."]}, "run_times": {"this_property": ["The learned potential PET-OMat, first guess at the structure, which DFT may not use (48 atoms): 9 s on 4 vCPUs (AMD EPYC).", "The learned potential PET-OMat, screening and relaxations of candidate slabs, 4 runs: from 3.0 min (at most 128 atoms, 1 face) to 9.4 min (at most 200 atoms, 6 faces) on 16 vCPUs (AMD EPYC), summing to 22 min.", "r²SCAN relaxation in a fixed cell, 9 runs (cell with vacuum): from 44 s (48 atoms, 9 k-points, 4 steps) to 7.9 min (144 atoms, 12 k-points, 12 steps) on 16 vCPUs, summing to 26 min.", "r²SCAN single point, 16 runs: from 14 s (48 atoms, 18 k-points) to 5.6 min (144 atoms, 24 k-points, cell with vacuum) on 16 vCPUs (Intel Xeon), summing to 25 min.", "r²SCAN single point with band energies, 6 runs: from 9 s (48 atoms, 9 k-points, bands at 1 k-point) to 11 min (144 atoms, 24 k-points, bands at 11 k-points, cell with vacuum) on 16 vCPUs (Intel Xeon), summing to 23 min.", "HSE06 single point with band energies (48 atoms, 9 k-points, bands at 1 k-point): 41 s on 32 vCPUs (Intel Xeon).", "HSE06 single point, 4 runs (cell with vacuum): from 58 s (48 atoms, 4 k-points) to 5.8 min (96 atoms, 3 k-points) on 16 vCPUs (Intel Xeon), summing to 17 min.", "Together these used 31 vCPU-hours.", "These runs were for 4 cuts of its faces together."]}}